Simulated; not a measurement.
{"formula": "C7H7CaNO6", "space_group": "C2/c", "property": "phonon spectrum", "method": {"name": "harmonic phonons by finite displacements in r²SCAN+rVV10", "program": "The DFT code for the forces and phonopy 4.13 for the interpolation, with our own scripts for the force constants and sums", "known_error": "In our tests of r²SCAN on insulators without moments, the highest optical frequency at Γ, without any longitudinal shift, was typically 1.3% from the measured one (91 crystals) and the entropy at 298 K 1.2% (62), with nine in ten within about 6 and 4%, but one soft polar mode was 30% too low."}, "notes": ["The force constants are from frozen waves at 6 distinct wavevectors, on a superlattice that is at least 14 Å across.", "The LO–TO splitting is from Born charges and ε∞ found by perturbation theory with r²SCAN.", "The optical frequencies at Γ are without the shift of the longitudinal modes.", "The sums over the modes are given whether or not the crystal survives to each temperature, and leave out anharmonicity and thermal expansion.", "An instability between the calculated wavevectors could be missed, as could a weak one to a uniform strain.", "The Debye temperature is that of a Debye spectrum with the same mean frequency, and can lie far from the usual one, which rests on the sound waves.", "The dispersion's lines are in the reciprocal axes of the conventional cell, and run from Γ up to the wave that doubles the primitive cell. A point with * is interpolated, which is least sure for the lowest branches, and can make a real mode imaginary. At ζ = 0 the longitudinal modes have their shift for that direction. Only the lowest and the highest modes are listed, and … stands for the rest.", "Wavevectors q are in the reciprocal axes of the conventional cell. After ≡ comes the shortest equivalent one.", "The remaining notes are on the crystal's structure and ground state.", "The gap in r²SCAN+rVV10 is typically 20 to 30% too narrow, by our tests."], "caution": "Some of these results are doubtful; see the notes after them.", "values": {"has_imaginary_modes": null, "highest_frequency_cm-1": 3503, "optical_frequencies_at_gamma_cm-1": [32, 45, 78, 78, 81, 83, 96, 97, 104, 108, 108, 110, 127, 129, 138, 156, 162, 162, 170, 171, 177, 184, 184, 206, 207, 209, 209, 228, 229, 255, 255, 270, 270, 309, 310, 343, 344, 388, 393, 406, 407, 428, 429, 441, 444, 445, 445, 509, 509, 558, 561, 596, 599, 683, 684, 695, 696, 704, 708, 710, 721, 727, 735, 739, 741, 755, 764, 766, 773, 773, 775, 812, 817, 852, 855, 942, 942, 953, 955, 990, 991, 998, 999, 1043, 1045, 1143, 1143, 1171, 1173, 1226, 1226, 1319, 1320, 1332, 1335, 1398, 1398, 1418, 1429, 1452, 1452, 1462, 1466, 1556, 1570, 1574, 1575, 1618, 1619, 1627, 1631, 1676, 1679, 1680, 1680, 3175, 3175, 3214, 3214, 3216, 3217, 3390, 3390, 3396, 3409, 3464, 3472, 3473, 3473], "highest_longitudinal_frequency_at_gamma_cm-1": 3503, "frequencies_at_zone_boundary_cm-1": {"q = (0, 0, 1/2)": [31, 31, 32, 32, 62, 62, 76, 76, 92, 92, 101, 101, 111, 111, 125, 125, 142, 142, 158, 158, 166, 166, 176, 176, 182, 182, 204, 204, 216, 216, 228, 228, 254, 254, 270, 270, 303, 303, 338, 338, 402, 402, 413, 413, 429, 429, 441, 441, 447, 447, 509, 509, 559, 559, 598, 598, 684, 684, 696, 696, 706, 706, 717, 717, 732, 732, 740, 740, 761, 761, 771, 771, 776, 776, 815, 815, 853, 853, 942, 942, 955, 955, 990, 990, 998, 998, 1044, 1044, 1143, 1143, 1172, 1172, 1226, 1226, 1320, 1320, 1334, 1334, 1398, 1398, 1423, 1423, 1452, 1452, 1464, 1464, 1566, 1566, 1572, 1572, 1619, 1619, 1629, 1629, 1679, 1679, 1680, 1680, 3175, 3175, 3214, 3214, 3217, 3217, 3393, 3393, 3404, 3404, 3466, 3466, 3476, 3476], "q = (1/2, 1/2, 0)": [38, 44, 59, 69, 73, 81, 84, 91, 99, 102, 104, 107, 114, 115, 120, 125, 127, 133, 158, 162, 162, 169, 179, 179, 182, 190, 205, 206, 212, 216, 222, 232, 238, 240, 256, 257, 322, 324, 347, 351, 387, 387, 400, 402, 431, 431, 440, 442, 445, 446, 504, 504, 566, 567, 601, 621, 683, 684, 696, 699, 701, 707, 712, 714, 728, 729, 740, 740, 761, 765, 768, 773, 780, 786, 812, 816, 848, 852, 945, 945, 953, 955, 990, 991, 998, 998, 1044, 1046, 1143, 1143, 1173, 1174, 1226, 1227, 1319, 1319, 1334, 1336, 1401, 1410, 1418, 1427, 1452, 1454, 1462, 1466, 1565, 1568, 1584, 1586, 1617, 1619, 1629, 1632, 1677, 1680, 1680, 1682, 3175, 3175, 3214, 3214, 3217, 3217, 3391, 3391, 3404, 3414, 3467, 3470, 3471, 3488], "q = (1/2, 1/2, 1/2)": [39, 59, 65, 71, 78, 80, 84, 89, 100, 105, 107, 109, 118, 122, 122, 131, 132, 141, 151, 155, 164, 168, 172, 180, 183, 188, 205, 206, 213, 217, 224, 226, 237, 239, 254, 256, 310, 320, 334, 342, 398, 401, 408, 408, 429, 432, 441, 444, 446, 447, 504, 504, 567, 567, 604, 608, 683, 684, 696, 698, 701, 706, 710, 713, 729, 729, 740, 740, 760, 766, 768, 776, 782, 784, 814, 814, 849, 850, 945, 945, 954, 954, 991, 991, 998, 999, 1045, 1045, 1143, 1143, 1173, 1174, 1226, 1226, 1319, 1319, 1335, 1335, 1402, 1408, 1420, 1421, 1453, 1453, 1462, 1464, 1565, 1566, 1582, 1582, 1617, 1618, 1629, 1629, 1676, 1678, 1680, 1684, 3175, 3175, 3214, 3214, 3216, 3217, 3388, 3399, 3400, 3405, 3467, 3470, 3476, 3477], "q = (1, 0, 0) ≡ (0, 1, 0)": [40, 45, 54, 64, 65, 68, 77, 79, 93, 106, 112, 115, 118, 118, 131, 132, 133, 141, 146, 151, 153, 165, 181, 182, 194, 195, 195, 206, 210, 215, 216, 216, 240, 248, 257, 280, 316, 316, 351, 357, 383, 387, 407, 408, 428, 429, 439, 442, 444, 445, 504, 504, 564, 566, 601, 606, 684, 686, 697, 698, 702, 704, 705, 714, 727, 739, 742, 744, 751, 754, 773, 773, 777, 784, 811, 816, 855, 857, 944, 944, 952, 956, 991, 991, 998, 998, 1046, 1048, 1142, 1143, 1174, 1175, 1226, 1228, 1318, 1318, 1334, 1336, 1398, 1401, 1418, 1430, 1451, 1452, 1464, 1467, 1559, 1571, 1585, 1592, 1613, 1613, 1635, 1642, 1677, 1678, 1680, 1687, 3175, 3175, 3214, 3214, 3216, 3217, 3393, 3393, 3397, 3423, 3459, 3461, 3491, 3492], "q = (1, 0, 1/2)": [57, 57, 60, 60, 69, 69, 83, 83, 101, 101, 113, 113, 122, 122, 133, 133, 145, 145, 148, 148, 152, 152, 177, 177, 195, 195, 206, 206, 212, 212, 217, 217, 243, 243, 267, 267, 311, 311, 332, 332, 404, 404, 415, 415, 429, 429, 440, 440, 444, 444, 504, 504, 564, 564, 602, 602, 685, 685, 698, 698, 703, 703, 709, 709, 732, 732, 743, 743, 754, 754, 771, 771, 782, 782, 813, 813, 856, 856, 944, 944, 954, 954, 991, 991, 998, 998, 1046, 1046, 1142, 1142, 1174, 1174, 1227, 1227, 1318, 1318, 1335, 1335, 1399, 1399, 1424, 1424, 1452, 1452, 1464, 1464, 1565, 1565, 1585, 1585, 1613, 1613, 1635, 1635, 1677, 1677, 1683, 1683, 3175, 3175, 3214, 3214, 3217, 3217, 3394, 3394, 3404, 3404, 3461, 3461, 3487, 3487]}, "dispersion_cm-1": {"(ζ, 0, 0)": {"ζ = 0": [0, 0, 0, 32, 45, 78, 78, 81, 83, 96, 97, 104, 107, 108, 110, 127, 129, "…", 3409, 3464, 3472, 3473, 3475], "ζ = 1/2*": [33, 50, 53, 58, 75, 81, 86, 90, 100, 102, 102, 113, 114, 115, 119, "…", 3411, 3463, 3464, 3481, 3484], "ζ = 1": [40, 45, 54, 64, 65, 68, 77, 79, 93, 106, 112, 115, 118, 118, 131, 132, "…", 3423, 3459, 3461, 3491, 3492]}, "(0, ζ, 0)": {"ζ = 0": [0, 0, 0, 32, 45, 78, 78, 81, 83, 96, 97, 104, 107, 108, 110, 127, 129, "…", 3432, 3464, 3472, 3473, 3503], "ζ = 1/2*": [20, 33, 49, 65, 68, 74, 75, 86, 94, 98, 101, 106, 110, 114, 119, "…", 3427, 3466, 3467, 3475, 3501], "ζ = 1": [40, 45, 54, 64, 65, 68, 77, 79, 93, 106, 112, 115, 118, 118, 131, 132, "…", 3423, 3459, 3461, 3491, 3492]}, "(0, 0, ζ)": {"ζ = 0": [0, 0, 0, 32, 45, 78, 78, 81, 83, 96, 97, 104, 108, 110, 112, 127, 129, "…", 3409, 3464, 3472, 3473, 3477], "ζ = 1/4*": [16, 18, 35, 35, 43, 68, 78, 83, 84, 99, 100, 104, 108, 112, 119, "…", 3408, 3464, 3469, 3474, 3477], "ζ = 1/2": [31, 31, 32, 32, 62, 62, 76, 76, 92, 92, 101, 101, 111, 111, 125, 125, 142, 142, 158, 158, 166, 166, 176, 176, 182, 182, 204, 204, 216, 216, "…", 3217, 3217, 3393, 3393, 3404, 3404, 3466, 3466, 3476, 3476]}}, "density_of_states": {"bin_width_cm-1": 200, "percent_of_modes": [20, 12, 10, 15, 9, 5, 5, 8, 6, 0, 0, 0, 0, 0, 0, 2, 5, 4]}, "mean_frequency_cm-1": 990, "mean_frequency_by_element_cm-1": {"Ca": 223, "C": 905, "O": 450, "N": 716, "H": 1687}, "debye_temperature_of_the_mean_frequency_K": 1899, "widest_gap_cm-1": 1488, "branch_groups": [{"branches": 36, "range_cm-1": [0, 294], "kinetic_energy_percent": {"O": 54, "C": 24, "Ca": 13}}, {"branches": 4, "range_cm-1": [302, 357], "kinetic_energy_percent": {"O": 76, "C": 12}}, {"branches": 4, "range_cm-1": [383, 415], "kinetic_energy_percent": {"O": 59, "Ca": 21, "C": 15}}, {"branches": 2, "range_cm-1": [427, 432], "kinetic_energy_percent": {"C": 40, "N": 26, "O": 21, "H": 11}}, {"branches": 4, "range_cm-1": [439, 449], "kinetic_energy_percent": {"C": 58, "O": 19, "N": 11, "H": 11}}, {"branches": 2, "range_cm-1": [502, 509], "kinetic_energy_percent": {"O": 62, "C": 31}}, {"branches": 2, "range_cm-1": [558, 568], "kinetic_energy_percent": {"C": 44, "O": 39, "H": 16}}, {"branches": 2, "range_cm-1": [596, 640], "kinetic_energy_percent": {"H": 85}}, {"branches": 2, "range_cm-1": [682, 686], "kinetic_energy_percent": {"C": 38, "N": 35, "H": 16, "O": 10}}, {"branches": 16, "range_cm-1": [695, 786], "kinetic_energy_percent": {"H": 63, "C": 24}}, {"branches": 2, "range_cm-1": [811, 817], "kinetic_energy_percent": {"C": 83, "O": 11}}, {"branches": 2, "range_cm-1": [848, 857], "kinetic_energy_percent": {"O": 64, "C": 26}}, {"branches": 2, "range_cm-1": [942, 945], "kinetic_energy_percent": {"C": 53, "O": 39}}, {"branches": 2, "range_cm-1": [952, 956], "kinetic_energy_percent": {"H": 52, "C": 43}}, {"branches": 4, "range_cm-1": [990, 999], "kinetic_energy_percent": {"H": 67, "C": 33}}, {"branches": 2, "range_cm-1": [1043, 1048], "kinetic_energy_percent": {"C": 81, "H": 14}}, {"branches": 2, "range_cm-1": [1142, 1143], "kinetic_energy_percent": {"H": 58, "C": 33}}, {"branches": 2, "range_cm-1": [1171, 1176], "kinetic_energy_percent": {"C": 53, "N": 20, "H": 17}}, {"branches": 2, "range_cm-1": [1226, 1228], "kinetic_energy_percent": {"C": 48, "H": 38, "O": 13}}, {"branches": 2, "range_cm-1": [1318, 1320], "kinetic_energy_percent": {"H": 62, "C": 31}}, {"branches": 2, "range_cm-1": [1332, 1336], "kinetic_energy_percent": {"C": 61, "N": 20, "H": 16}}, {"branches": 4, "range_cm-1": [1396, 1433], "kinetic_energy_percent": {"C": 61, "O": 26, "H": 12}}, {"branches": 2, "range_cm-1": [1451, 1454], "kinetic_energy_percent": {"C": 47, "H": 26, "N": 23}}, {"branches": 2, "range_cm-1": [1462, 1468], "kinetic_energy_percent": {"C": 77, "H": 12, "O": 10}}, {"branches": 4, "range_cm-1": [1555, 1592], "kinetic_energy_percent": {"C": 72, "O": 22}}, {"branches": 4, "range_cm-1": [1613, 1648], "kinetic_energy_percent": {"C": 81}}, {"branches": 4, "range_cm-1": [1676, 1687], "kinetic_energy_percent": {"H": 92}}, {"branches": 2, "range_cm-1": [3175, 3175], "kinetic_energy_percent": {"H": 92}}, {"branches": 4, "range_cm-1": [3214, 3217], "kinetic_energy_percent": {"H": 92}}, {"branches": 4, "range_cm-1": [3387, 3432], "kinetic_energy_percent": {"H": 95}}, {"branches": 4, "range_cm-1": [3459, 3503], "kinetic_energy_percent": {"H": 93}}], "zero_point_energy_meV_per_atom": 184.1, "vibrational_free_energy_meV_per_atom": {"50 K": 184, "100 K": 183, "200 K": 176, "298 K": 166, "600 K": 111, "1000 K": -2}, "vibrational_entropy_J_per_K_mol_atoms": {"50 K": 1.3, "100 K": 3.8, "200 K": 8.4, "298 K": 12.3, "600 K": 22.2, "1000 K": 31.8}, "isochoric_heat_capacity_J_per_K_mol_atoms": {"50 K": 2.4, "100 K": 5.0, "200 K": 8.5, "298 K": 11.3, "600 K": 16.9, "1000 K": 20.3}, "isochoric_specific_heat_at_298_K_J_per_g_K": 1.03, "mean_on_site_force_constant_N_per_m": {"Ca": 150, "C": 814, "O": 456, "N": 624, "H": 249}, "rms_displacement_along_one_axis_at_298_K_Å": null, "rms_displacement_along_one_axis_at_0_K_Å": null, "rms_displacement_by_axis_at_298_K_Å": null}, "structure": {"cell": {"a": 10.224, "b": 12.604, "c": 7.235, "beta": 107.01}, "sites": [["Ca", "4e", 0, 0.1556, 0.25], ["C", "4e", 0, 0.5749, 0.25], ["C", "8f", 0.1075, 0.4084, 0.2322], ["C", "8f", 0.1146, 0.4813, 0.7382], ["C", "8f", 0.2446, 0.4286, 0.7324], ["O", "8f", 0.0657, 0.1745, 0.5824], ["O", "8f", 0.1553, 0.0128, 0.2698], ["O", "8f", 0.248, 0.1713, 0.2683], ["N", "4e", 0, 0.3537, 0.25], ["H", "4e", 0, 0.661, 0.25], ["H", "8f", 0.0951, 0.1115, 0.6629], ["H", "8f", 0.1281, 0.2321, 0.6432], ["H", "8f", 0.1913, 0.3622, 0.2118]], "relaxed_in": "r²SCAN+rVV10", "starting_structure": "a measured one from the Crystallography Open Database"}, "ground_state": {"method": "r²SCAN+rVV10", "program": "dft", "energy_above_hull_meV_per_atom": 149, "magnetic_order": "none"}, "notes_on_the_results": {"notes": ["The zone's boundary is listed only where a wave doubles the cell. The softest mode there has 37% of its kinetic energy on C, 37% on O and 18% on Ca, and moves the atoms mostly along a.", "A mode at Γ or on the zone's boundary is too soft, beside the calculation's noise, to be sure of its frequency or that it's real, so the displacements are unsettled and may be far off, and the sums at 50 to 200 K are less sure than the rest.", "The remaining notes are on the crystal's structure and ground state.", "Its volume ends 5% smaller than in the measured structure from which it began. The calculation leaves out thermal and zero-point expansion.", "The crystal's relaxation began in space group Cc with 44 atoms in the primitive cell, and ended within 0.03 Å of the higher symmetry of space group C2/c."]}, "run_times": {"this_property": ["r²SCAN+rVV10 single point, 309 runs: from 8 s (44 atoms, 40 k-points) to 68 s (88 atoms, 20 k-points) on 16 vCPUs, summing to 2.3 h.", "r²SCAN DFPT permittivity and Born charges with their ground state (44 atoms, 24 k-points, further k-points of its own for the field's response): 28 s on 16 vCPUs (Intel Xeon).", "phonopy, phonon spectrum and thermal properties from given force constants (44 atoms): 17 s on 4 vCPUs (AMD EPYC).", "phonopy, phonon density of states from given force constants (44 atoms): 6 s on 4 vCPUs (AMD EPYC).", "phonopy, phonon dispersion from given force constants (44 atoms): 3 s on 4 vCPUs (AMD EPYC).", "Together these used 37 vCPU-hours."]}}